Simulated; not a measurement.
{"material": "amorphous SiO₂/largely crystalline HfO₂ with an oxide layer of 75% P and 25% Nd", "family": "dipole layers between amorphous silica and largely crystalline hafnia", "design": {"dopant": "P", "codopant": "Nd", "share": 25}, "added_cations_1e14_per_cm2": {"Nd": 1.81, "P": 5.44}, "method": "Learned potentials made this structure. NEP89 quenched the two films, and PET-MAD relaxed them, and then, with every mass set to 25 u, melted the middle of the stack at 5000 K, held it at 3200 K for 4.5 ps, cooled it to 1400 K in 9 ps and then to 100 K, and relaxed it. r²SCAN in our DFT code at 500 eV (PAW, Γ point, dipole correction) then relaxed it for up to 12 steps, towards 0.12 eV/Å. Atoms tagged 0 stayed where the potentials put them, and those tagged 2 moved as one body. The undoped stacks' and crystalline oxides' values were calculated beforehand in our DFT code, with the same PAW files. A threshold shift is the vacuum step of a blank, which is the same stack with a layer of HfO₂, less this stack's. The learned potential is poor for open 4f shells, so it melted La in place of Nd, and only the DFT relaxation tells the two apart. There Nd is trivalent, with its 4f electrons held in the core, so their levels are left out of the gap. In trials with P alone, no chain of bonds joined the silica to the hafnia in 3 of 16 cells. The shift of such a cell is that of two separate faces with the oxide between them, and not of a bonded gate stack.", "check_against_measurements": "This method missed its check: for six elements, differences between mean shifts were 0.32 V off, where 0.25 was allowed and predicting no change gives 0.44. That supports a large change's direction, and not its size. The other quantities are unchecked. No measured shift was compared for Nd. No measured shift was compared for P.", "limits": "There is no silicon channel, gate metal or fixed charge, and the layer was put at the interface by hand. The potentials have no explicit long-range electrostatics. PET-MAD's energies favour large dipoles more than r²SCAN's do, so it probably exaggerates differences between layers. The slab's free faces can set its gap. The melt's height is fixed by an assumed volume for each oxide, which the added thickness mostly repeats.", "note": "This is one small glass. Its step scatters from glass to glass by 0.6 to 1.2 V, depending on the layer, so only the mean of many is a prediction. A state's shares are as our DFT code divides it among the atoms, and another division would give other shares.", "caution": "Some of these results are doubtful; see the notes after them.", "zero_of_the_shifts": "The blank only adds HfO₂ to HfO₂, which should shift nothing, yet its vacuum step lies 0.26 ± 0.05 V from that of the stack with no layer, for an unknown cause. So the zero of these shifts is unsure by about that much, and those from the blank were mostly more negative than the measured ones.", "threshold_shift_of_all_cells_V": {"mean": -0.706, "standard_error": 0.099, "cells": 126, "mean_from_the_stack_with_no_layer": -0.432}, "r2SCAN": {"vacuum_step_hafnia_less_silica_eV": -0.713, "slab_gap_eV": 4.178, "highest_filled_state_shares": {"O": 0.95, "Si": 0.0, "Hf": 0.05, "Nd": 0.0, "P": 0.0}, "lowest_empty_state_shares": {"O": 0.38, "Si": 0.0, "Hf": 0.61, "Nd": 0.0, "P": 0.0}, "threshold_shift_V": -1.078, "largest_force_left_eV_per_angstrom": 0.079, "dopants": {"Nd": {"effective_coordination_number": 5.04, "oxygen_bond_angstrom": 2.354, "share_of_its_oxygens_on_Si": 0.2, "share_of_its_oxygens_on_Hf": 0.6}, "P": {"effective_coordination_number": 3.88, "oxygen_bond_angstrom": 1.536, "share_of_its_oxygens_on_Si": 0.19, "share_of_its_oxygens_on_Hf": 0.48}}, "Si_O_Si_bridges": 45, "oxygens_on_one_Si": 6, "O_O_bonds": 0}, "structure_from_the_learned_potentials": {"cell_angstrom": [10.5, 10.5, 30.0], "elements": "O O Si O Si O Si O O O O Si O Si O O Si O O O O O O Si O O O O Si O O O Si Si Si O O Si O O Si O Si O O Si Si O O Si O Si Si O Si Si O O O O O O O O O O O Si O O Si Si Hf O O Hf O Hf Hf O O O O O O Hf O Hf O O O O O Hf Hf O Hf Hf O O Hf Hf O O Hf Hf Hf O O Hf O Hf O O O O O O Hf Hf O O O Hf O Hf O O O O O O O O O O O O Hf O O O Hf Hf O Nd O O O O O O O O P P P P O P O O O P O O O Nd O O", "tags": "11100011000100101010111111001111011110100100110001010000101110011011010122222211221222221121222212211121121121211122221212121121112111112112112111111111111111111111111111", "positions_angstrom": [[6.607, 3.642, 12.218], [5.244, 4.608, 9.667], [1.225, 5.844, 10.465], [10.055, 2.446, 8.995], [4.059, 4.326, 6.045], [10.076, 6.903, 7.837], [3.112, 8.71, 13.353], [10.142, 0.631, 12.699], [9.13, 8.247, 5.959], [6.52, 6.773, 7.8], [8.006, 0.011, 5.891], [3.492, 1.084, 12.167], [5.602, 4.932, 5.98], [1.937, 6.441, 5.738], [1.079, 7.331, 9.809], [5.473, 0.71, 6.628], [5.256, 7.505, 11.447], [7.048, 4.171, 8.032], [6.5, 8.323, 12.102], [9.766, 10.467, 7.744], [8.998, 0.443, 10.243], [5.431, 7.822, 9.849], [2.104, 1.964, 12.27], [3.912, 1.724, 9.339], [5.533, 2.145, 9.289], [8.049, 6.212, 11.849], [3.003, 5.303, 5.2], [2.064, 6.485, 7.363], [8.828, 0.161, 11.819], [7.105, 5.37, 14.086], [0.021, 4.838, 10.015], [3.874, 7.985, 12.138], [3.913, 1.186, 6.472], [7.947, 7.822, 11.524], [6.48, 3.524, 9.383], [3.691, 0.7, 10.579], [1.149, 5.97, 12.086], [9.46, 9.825, 6.254], [5.457, 5.971, 11.938], [7.665, 1.368, 8.085], [1.809, 9.397, 5.995], [8.036, 7.908, 9.882], [6.841, 5.403, 6.977], [6.835, 9.361, 8.004], [8.884, 9.038, 12.078], [9.651, 3.464, 10.242], [6.793, 7.977, 8.859], [0.389, 10.054, 5.47], [3.007, 0.001, 5.762], [6.477, 2.172, 12.991], [3.948, 2.685, 5.753], [3.688, 4.482, 9.169], [1.074, 7.456, 8.198], [0.328, 6.162, 5.432], [9.141, 1.09, 8.76], [9.542, 6.713, 6.31], [7.02, 2.317, 14.485], [3.537, 4.511, 7.526], [7.489, 0.942, 12.356], [5.714, 10.134, 14.996], [7.986, 3.474, 10.164], [3.166, 1.264, 7.917], [1.465, 8.93, 7.558], [10.188, 2.979, 11.744], [3.036, 10.262, 13.007], [2.218, 7.992, 5.233], [3.113, 3.07, 9.706], [6.805, 5.264, 12.54], [8.254, 5.712, 6.197], [2.727, 5.491, 9.983], [6.946, 0.243, 7.134], [0.553, 1.989, 12.746], [9.744, 8.821, 24.363], [2.741, 2.323, 22.794], [7.99, 4.727, 24.79], [7.993, 0.913, 23.275], [9.739, 2.326, 22.791], [4.492, 0.913, 23.278], [4.316, 5.058, 19.502], [8.485, 9.542, 17.702], [2.741, 7.571, 22.778], [0.993, 9.965, 24.795], [8.885, 7.228, 18.987], [7.996, 9.97, 24.796], [9.743, 5.044, 22.975], [6.243, 8.822, 24.367], [6.241, 10.298, 22.986], [0.994, 6.159, 23.258], [4.581, 6.376, 17.777], [4.462, 6.688, 20.975], [4.489, 9.969, 24.801], [0.774, 8.96, 20.162], [9.748, 7.572, 22.775], [2.743, 3.577, 24.376], [6.242, 3.58, 24.371], [7.99, 2.284, 24.747], [2.913, 2.332, 20.6], [9.741, 3.578, 24.374], [9.744, 10.298, 22.979], [6.866, 5.901, 16.719], [4.431, 10.394, 19.142], [9.533, 7.828, 17.044], [4.494, 2.282, 24.751], [4.063, 3.9, 21.026], [6.476, 7.458, 20.634], [0.993, 0.912, 23.273], [9.672, 2.331, 20.63], [8.118, 8.883, 20.919], [0.992, 7.523, 24.734], [9.775, 7.727, 20.752], [0.993, 4.721, 24.791], [1.186, 4.725, 18.114], [1.008, 1.66, 21.093], [4.36, 0.939, 20.902], [6.243, 5.045, 22.97], [7.995, 7.529, 24.729], [6.238, 2.324, 22.791], [2.744, 5.042, 22.977], [2.498, 7.516, 20.602], [7.993, 6.162, 23.256], [2.429, 6.077, 19.219], [4.494, 4.726, 24.792], [8.178, 6.244, 21.132], [2.742, 8.82, 24.366], [9.816, 0.899, 19.124], [7.914, 10.302, 19.496], [0.988, 2.278, 24.748], [3.368, 8.894, 19.554], [0.723, 8.679, 17.442], [6.662, 1.318, 18.677], [6.244, 7.575, 22.777], [6.098, 9.191, 19.507], [10.099, 4.123, 19.543], [2.619, 0.875, 18.929], [9.292, 1.901, 15.873], [9.713, 5.632, 17.344], [4.496, 7.528, 24.729], [8.205, 1.039, 21.111], [8.375, 5.228, 19.022], [2.742, 10.296, 22.982], [2.625, 5.676, 14.013], [2.542, 3.581, 18.963], [4.493, 6.161, 23.256], [0.956, 10.341, 18.51], [3.705, 8.616, 14.891], [8.364, 4.272, 15.471], [0.673, 2.357, 14.369], [0.111, 6.045, 14.386], [5.711, 7.973, 16.18], [5.344, 3.382, 18.689], [7.651, 3.55, 17.7], [1.666, 7.926, 13.531], [0.956, 0.815, 16.51], [3.495, 3.584, 15.18], [6.767, 2.873, 18.792], [3.219, 5.001, 15.368], [4.822, 9.241, 15.791], [5.474, 6.448, 16.591], [8.932, 8.456, 15.323], [1.284, 6.395, 13.575], [4.298, 9.874, 17.053], [4.614, 5.854, 15.393], [0.642, 3.324, 16.674], [0.318, 2.047, 15.906], [0.829, 6.47, 21.194], [7.598, 3.338, 20.027], [4.902, 1.691, 12.704], [8.02, 10.439, 15.407], [6.385, 5.81, 19.478], [2.312, 5.465, 16.501]]}, "structure_after_r2SCAN": {"cell_angstrom": [10.5, 10.5, 30.0], "elements": "O O Si O Si O Si O O O O Si O Si O O Si O O O O O O Si O O O O Si O O O Si Si Si O O Si O O Si O Si O O Si Si O O Si O Si Si O Si Si O O O O O O O O O O O Si O O Si Si Hf O O Hf O Hf Hf O O O O O O Hf O Hf O O O O O Hf Hf O Hf Hf O O Hf Hf O O Hf Hf Hf O O Hf O Hf O O O O O O Hf Hf O O O Hf O Hf O O O O O O O O O O O O Hf O O O Hf Hf O Nd O O O O O O O O P P P P O P O O O P O O O Nd O O", "tags": "11100011000100101010111111001111011110100100110001010000101110011011010122222211221222221121222212211121121121211122221212121121112111112112112111111111111111111111111111", "positions_angstrom": [[6.554, 3.729, 12.168], [5.234, 4.629, 9.664], [1.185, 5.836, 10.414], [10.055, 2.446, 8.995], [4.059, 4.326, 6.045], [10.076, 6.903, 7.837], [2.92, 8.783, 13.144], [10.172, 0.68, 12.561], [9.13, 8.247, 5.959], [6.52, 6.773, 7.8], [8.006, 0.011, 5.891], [3.419, 1.142, 12.057], [5.602, 4.932, 5.98], [1.937, 6.441, 5.738], [1.077, 7.346, 9.805], [5.473, 0.71, 6.628], [5.188, 7.576, 11.392], [7.048, 4.171, 8.032], [6.426, 8.404, 12.047], [9.766, 10.467, 7.744], [8.909, 0.461, 10.225], [5.406, 7.842, 9.795], [2.065, 2.06, 12.102], [3.915, 1.732, 9.316], [5.528, 2.162, 9.278], [7.966, 6.278, 11.852], [3.003, 5.303, 5.2], [2.064, 6.485, 7.363], [8.795, 0.213, 11.809], [6.994, 5.454, 14.076], [-0.016, 4.864, 9.901], [3.775, 8.087, 11.98], [3.913, 1.186, 6.472], [7.889, 7.886, 11.529], [6.464, 3.544, 9.381], [3.662, 0.672, 10.505], [1.031, 5.885, 12.026], [9.46, 9.825, 6.254], [5.368, 6.055, 11.931], [7.665, 1.368, 8.085], [1.809, 9.397, 5.995], [8.024, 7.923, 9.886], [6.841, 5.403, 6.977], [6.835, 9.361, 8.004], [8.826, 9.098, 12.062], [9.618, 3.503, 10.188], [6.793, 7.977, 8.859], [0.389, 10.054, 5.47], [3.007, 0.001, 5.762], [6.366, 2.26, 12.915], [3.948, 2.685, 5.753], [3.68, 4.49, 9.167], [1.074, 7.456, 8.198], [0.328, 6.162, 5.432], [9.141, 1.09, 8.76], [9.542, 6.713, 6.31], [6.729, 2.405, 14.453], [3.537, 4.511, 7.526], [7.482, 1.034, 12.402], [5.378, 10.192, 14.657], [7.963, 3.489, 10.15], [3.166, 1.264, 7.917], [1.465, 8.93, 7.558], [10.132, 3.069, 11.695], [2.901, 10.35, 12.894], [2.218, 7.992, 5.233], [3.12, 3.073, 9.695], [6.719, 5.352, 12.53], [8.254, 5.712, 6.197], [2.699, 5.488, 9.966], [6.946, 0.243, 7.134], [0.534, 2.056, 12.618], [9.202, 8.98, 24.002], [2.198, 2.483, 22.433], [7.447, 4.887, 24.429], [7.451, 1.073, 22.914], [9.196, 2.485, 22.43], [3.949, 1.073, 22.917], [3.747, 5.247, 19.161], [7.818, 9.654, 17.372], [2.198, 7.731, 22.417], [0.45, 10.125, 24.434], [8.352, 7.348, 18.656], [7.453, 10.129, 24.435], [9.2, 5.203, 22.614], [5.701, 8.982, 24.006], [5.699, 10.458, 22.625], [0.452, 6.318, 22.897], [4.237, 6.777, 17.573], [3.884, 6.939, 20.592], [3.947, 10.128, 24.44], [0.22, 9.154, 20.018], [9.205, 7.731, 22.414], [2.2, 3.736, 24.015], [5.699, 3.739, 24.01], [7.448, 2.443, 24.386], [2.42, 2.529, 20.294], [9.198, 3.737, 24.012], [9.201, 10.457, 22.618], [6.617, 6.091, 16.753], [3.918, 10.62, 18.809], [9.009, 7.999, 16.723], [3.951, 2.441, 24.39], [3.605, 4.105, 20.694], [5.918, 7.615, 20.311], [0.45, 1.072, 22.912], [9.162, 2.448, 20.242], [7.584, 9.024, 20.56], [0.45, 7.682, 24.373], [9.239, 7.85, 20.412], [0.45, 4.881, 24.43], [0.671, 4.942, 17.805], [0.498, 1.755, 20.703], [3.839, 1.092, 20.615], [5.7, 5.204, 22.609], [7.453, 7.689, 24.368], [5.695, 2.484, 22.43], [2.202, 5.201, 22.616], [1.94, 7.749, 20.234], [7.451, 6.322, 22.895], [1.899, 6.353, 18.814], [3.951, 4.885, 24.431], [7.65, 6.388, 20.786], [2.2, 8.98, 24.005], [9.308, 0.959, 18.8], [7.348, 10.447, 19.187], [0.446, 2.438, 24.387], [2.553, 9.259, 19.082], [0.129, 8.904, 17.272], [6.001, 1.445, 18.379], [5.702, 7.734, 22.416], [5.484, 9.348, 19.279], [9.513, 4.251, 19.186], [2.24, 1.229, 18.573], [9.091, 1.919, 15.4], [9.304, 5.792, 17.011], [3.954, 7.688, 24.368], [7.655, 1.213, 20.749], [7.768, 5.394, 18.699], [2.2, 10.456, 22.621], [2.543, 5.954, 13.944], [1.956, 3.825, 18.759], [3.95, 6.32, 22.896], [0.618, 10.46, 18.395], [3.414, 8.612, 14.705], [8.174, 4.224, 15.407], [0.667, 2.435, 14.215], [0.005, 6.206, 14.307], [5.505, 8.05, 15.844], [4.781, 3.592, 18.263], [7.12, 3.548, 17.339], [1.455, 8.032, 13.193], [0.712, 0.974, 16.375], [3.287, 3.649, 14.762], [6.169, 3.003, 18.445], [3.066, 5.025, 15.171], [4.555, 9.299, 15.52], [5.22, 6.615, 16.471], [8.567, 8.682, 14.998], [1.15, 6.507, 13.445], [4.05, 9.936, 16.78], [4.509, 5.764, 15.35], [0.146, 3.477, 16.398], [0.089, 2.13, 15.658], [0.323, 6.618, 20.813], [6.984, 3.475, 19.672], [4.834, 1.763, 12.547], [7.589, 10.635, 15.24], [5.818, 5.899, 19.268], [2.166, 5.362, 16.344]]}, "notes_on_the_results": {"known_limit": "Where our DFT code holds a lanthanide's 4f shell in the core, it uses pslibrary's PAW files with an added f projector. That projector was set by agreement with VASP, so a repeat in VASP isn't wholly independent. "}, "run_times": ["melt and quench of 2 cells with the learned potential PET-MAD, 64 runs (170 atoms): 2,519 to 5,143 s each on 4 vCPUs (AMD EPYC, Intel Xeon).", "r²SCAN relaxation in our DFT code, 127 runs (170 atoms): 147 to 1,183 s each on 16 vCPUs (AMD EPYC, Intel Xeon).", "HSE06 single point in our DFT code, 4 runs (170 atoms): 701 to 963 s each on 16 vCPUs (Intel Xeon).", "r²SCAN relaxation in our DFT code (170 atoms): 905 s on 16 vCPUs (Intel Xeon)."]}